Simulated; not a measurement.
{"formula": "Cd2Fe2O7", "space_group": "Fd-3m", "property": "effective masses", "method": {"name": "r²SCAN+U without spin–orbit coupling or phonons, as the bare bands' conductivity masses, averaged over each edge's carriers at 300 K", "program": "The DFT code and BoltzTraP2 26.3.1"}, "notes": ["The distance to the next band is the least at one k-point, among the states within 0.1 eV of the edge.", "A density-of-states mass is that of one band with both spins which would hold as many carriers.", "The moments are held in their order, which a real crystal may have lost at 300 K. Another order, even of nearly the same energy, can halve or double a heavy mass.", "These masses can depend strongly on the U, and with the same U two codes differed by a quarter in one of our tests. Real carriers in such a crystal may hop as small polarons, which are left out.", "Coordinates of k are in the reciprocal axes of the conventional cell.", "The remaining notes are on the crystal's structure and ground state.", "In our tests on oxides, the gap in r²SCAN with a U missed measured ones by 0.5 eV on average, and was about as often too wide as too narrow.", "r²SCAN+U can choose the wrong magnetic order, or give one to a crystal that really has none."], "caution": "Some of these results are doubtful; see the notes after them.", "values": {"electron_mass_mₑ": 4.3, "electron_density_of_states_mass_mₑ": 7.8, "effective_density_of_conduction_states_at_300_K_per_cm3": 5.5e+20, "conduction_bottom_at": "near k = (0.67, 0, 0)", "distance_to_the_next_conduction_band_of_its_spin_eV": 0.0, "distance_to_the_conduction_bottom_of_the_other_spin_eV": 0.47, "hole_mass_mₑ": 3.5, "hole_density_of_states_mass_mₑ": 9.3, "effective_density_of_valence_states_at_300_K_per_cm3": 7.1e+20, "valence_top_at": "L", "distance_to_the_next_valence_band_of_its_spin_eV": 0.0, "distance_to_the_valence_top_of_the_other_spin_eV": 0.31}, "structure": {"origin_choice": 2, "cell": {"a": 9.84}, "sites": [["Cd", "16c", 0, 0, 0], ["Fe", "16d", 0.5, 0.5, 0.5], ["O", "8a", 0.125, 0.125, 0.125], ["O", "48f", 0.4315, 0.125, 0.125]], "relaxed_in": "r²SCAN+U (U = 2.5 eV on Fe)", "starting_structure": "a guess, made by putting other elements into another crystal's structure, and relaxing or resizing it with learned potentials"}, "ground_state": {"method": "r²SCAN+U", "program": "dft", "energy_above_hull_meV_per_atom": 126, "magnetic_order": "ferromagnetic"}, "notes_on_the_results": {"notes": ["Two bands of one spin meet at the valence top, to within 5 meV.", "HSE06 puts the conduction bottom at L, so the electrons' masses may differ from these.", "The gap of these bands, 0.17 eV, is well under HSE06's, 0.87, but HSE06 can overstate the gaps of such compounds, so either may be the nearer.", "The real crystal may be a metal, without these band edges."], "on_the_method": {"known_error": "We have no test on magnets or on bands as narrow as its electrons' and holes', whose masses depend strongly on the functional and the U, and whose real carriers often hop as small polarons."}}, "run_times": {"this_property": ["r²SCAN+U single point with band energies, 6 runs (22 atoms, 6×6×6 k-mesh, spin-polarised): from 18 s (bands at 16 k-points) to 2.0 min (bands at 320 k-points) on 16 vCPUs, summing to 5.7 min.", "r²SCAN+U single point with band energies (22 atoms, 6×6×6 k-mesh, bands at 2 k-points, spin-polarised): 35 s on 4 vCPUs (Intel Xeon).", "BoltzTraP2, band interpolation and Boltzmann transport (22 atoms, 14 bands, 584 irreducible k-points): 17 s on 4 vCPUs (AMD EPYC).", "Together these used 94 vCPU-minutes."]}}